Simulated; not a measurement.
{"step": "cyclo[CH(O)CHCHCHCHCH]* + O* → cyclo[CCHCH(O)CHCHCH]* + OH*", "face": "Ir(111)", "about": "Part of a network of reactions for the thermal atomic layer deposition of Ir on itself. The slab was cut from the crystal at rev-vdW-DF2's lattice (a = 3.859 Å), and is 11.1 Å thick, with its lowest 67% of atoms held. In rev-vdW-DF2's tests of this slab with Cl, CO and an adatom, a finer k-mesh than the energies' moved an energy of adsorption by up to 0.02 eV (1.0%), a wider cell (where the site was the same) by 0.05 eV (2.3%), and more held layers by 0.06 eV (2.9%), where the percentages are of those energies' mean size.", "method": "Plane-wave PAW DFT in our DFT code. rev-vdW-DF2 made the structures and vibrations, from starts that learned potentials proposed, and r²SCAN+rVV10, optB88-vdW and RPBE are single points on those structures. optB88-vdW is close kin to rev-vdW-DF2, so their agreement shows little, and RPBE has no dispersion, so it binds large fragments too weakly. A star marks what is adsorbed. Each fragment is alone in its cell on a clean face, where a film that grows is crowded and rough. Energies are electronic, with no zero-point energy unless they say so. The slab is Ir96, with its lowest 64 atoms held, in a cell of 1.03 nm² by 27.5 Å, with a dipole correction. Its k-mesh is 2×2 shifted for structures and 3×3 shifted for energies, which are extrapolated from a Gaussian smearing of 0.2 eV. Each energy had a search for lower electronic states. rev-vdW-DF2's also tested for a magnet, and the other methods have spin only where it found one. Wavenumbers are with the slab held still, so by the reduced mass the stretch of a bond to one of its atoms is too low, by up to about half where that atom is much the lighter. Reactants and products are each at their lowest found, and apart, from runs that aren't among those timed here. Atoms count as bonded within 1.22 times the sum of their covalent radii plus 0.1 Å, and hollows of different stacking aren't told apart.", "search": "The learned potential PET-MAD began 18 scans and 40 guesses with the bonds half made, and refined the lowest, which it also tried at 24 other places. Another learned potential climbed from 32 copies of the lowest tops. DFT tried 3 of the lowest paths, and a lower one may exist. Moves between sites and conformers are taken to be faster than the step. One calculator jumped between all these structures, which is the likely cause of any warning on its trajectory's energy.", "known_errors": ["Against 15 barriers of small molecules on Ru, Rh, Ir and NiAl, derived from measurements (three are those of functionals that match molecular beams, one of them RPBE), the mean absolute error was 0.41 eV (46% of the mean size) in rev-vdW-DF2, 0.50 (55%) in r²SCAN+rVV10, 0.35 (39%) in optB88-vdW and 0.16 (18%) in RPBE. On average rev-vdW-DF2 put the 7 from the gas 0.56 eV (77%) too low, the 5 splittings on the surface 0.29 eV (31%) too low and the 3 recombinations 0.28 eV (22%) too high. In rev-vdW-DF2, 29 differences between them of over 0.2 eV (0.87 on average) were 58% off, and 86% had the right sign. So rev-vdW-DF2 missed our pass mark (0.2 eV and 25%, with differences under 50% off and 85% right in sign). RPBE met it. Trends between faces are barely tested. No measured case had a halogen, a precursor or a large ligand, or was on Mo or a silicide.", "A random 162 steps were searched again on PET-MAD alone, about three times as hard and from another seed. In rev-vdW-DF2 its top was over 0.1 eV lower (about 14% of a typical barrier) in 24, and that much higher in 11. Only 10 of the lower ones were converged saddles that lead to the products, and those were at most 0.5 eV lower.", "As a test of the program alone, VASP made r²SCAN+rVV10 single points on the same structures for 1099 steps of smaller fragments without spin. Its barriers differed from our DFT code's by a mean 0.004 eV (0.6% of their mean size), and by at most 0.03."], "outcome": "The top is a saddle that was converged on DFT's forces, with a negative curvature along its mode. DFT relaxations from its two sides gave the structures before and after it. Those could stop at 0.05 eV/Å, so either may be a shelf and no true minimum.", "top_above_the_reactants_eV": {"rev-vdW-DF2": 1.73, "r²SCAN+rVV10": 1.83, "optB88-vdW": 1.8, "RPBE": 1.79, "range": "0.10 eV, 6% of their mean size (0.10 eV without RPBE)"}, "reaction_energy_eV": {"rev-vdW-DF2": 0.8, "r²SCAN+rVV10": 0.79, "optB88-vdW": 0.85, "RPBE": 0.8, "range": "0.06 eV, 7% of their mean size (0.06 eV without RPBE)", "signs": "agree"}, "rates": {"about": "By transition-state theory, at kT/h over the highest in free energy of the top and the two sides, with no tunnelling, diffusion or count of equivalent paths. Where two fragments meet, a constant is per site, and is to be multiplied by both coverages. The adsorbate's atoms vibrate harmonically on a rigid slab, with imaginary modes and those under 50 cm⁻¹ raised to that, which understates the entropy of what is loosely bound.", "°C": [200, 300, 400], "forward": {"rev-vdW-DF2_zero_point_change_to_the_top_eV": -0.18, "rev-vdW-DF2_prefactor_over_the_top_at_300_°C_per_s": "1.1e+13", "log10_rate_constant_per_s": {"rev-vdW-DF2": [-3.5, -0.5, 1.6], "r²SCAN+rVV10": [-4.6, -1.5, 0.7], "optB88-vdW": [-4.2, -1.1, 1.0], "RPBE": [-4.1, -1.1, 1.1], "range": [1.1, 1.0, 0.9], "range_without_RPBE": [1.1, 1.0, 0.9]}}, "backward": {"rev-vdW-DF2_zero_point_change_to_the_top_eV": -0.13, "rev-vdW-DF2_prefactor_over_the_top_at_300_°C_per_s": "4.7e+12", "log10_rate_constant_per_s": {"rev-vdW-DF2": [4.1, 5.6, 6.7], "r²SCAN+rVV10": [2.9, 4.6, 5.9], "optB88-vdW": [3.9, 5.5, 6.6], "RPBE": [3.5, 5.1, 6.2], "range": [1.2, 1.0, 0.8], "range_without_RPBE": [1.2, 1.0, 0.8]}}}, "in_rev-vdW-DF2": {"apart": {"cyclo[CH(O)CHCHCHCHCH]*": "O to 1 Ir; C to 1 Ir (×5)", "O*": "O to 3 Ir", "OH*": "O to 2 Ir", "cyclo[CCHCH(O)CHCHCH]*": "O to 1 Ir; C to 1 Ir (×4); C to 2 Ir"}, "along_the_path": {"before": {"eV_against_the_top_on_the_structures_mesh": -1.63, "parting_C10–H11_Å": 1.09, "forming_H11–O14_Å": 2.32, "bonded": "O to 1 Ir; C to 1 Ir (×5); O to 3 Ir"}, "top": {"eV_against_the_top_on_the_structures_mesh": 0.0, "parting_C10–H11_Å": 1.46, "forming_H11–O14_Å": 1.26, "bonded": "O to 1 Ir; C to 1 Ir (×4); C to 2 Ir; O to 2 Ir"}, "after": {"eV_against_the_top_on_the_structures_mesh": -0.75, "parting_C10–H11_Å": 2.5, "forming_H11–O14_Å": 0.98, "bonded": "O to 1 Ir; C to 1 Ir (×4); C to 2 Ir; O to 2 Ir"}}, "at_the_top": {"bonds_to_the_slab_Å": {"O1–Ir(s)": [2.01], "C4–Ir(s)": [2.13], "C6–Ir(s)": [2.27], "C8–Ir(s)": [2.17], "C10–Ir(s)": [2.31, 2.39], "C12–Ir(s)": [2.1], "O14–Ir(s)": [2.04, 2.16]}, "own_bonds_Å": {"O1–C2": 1.42, "C2–C4": 1.54, "C4–C6": 1.49, "C6–C8": 1.43, "C8–C10": 1.47, "C2–C12": 1.53, "C10–C12": 1.46}, "bader_charge_e": -1.21, "bader_charges_e": {"O1": -0.9, "C2": 0.54, "C4": -0.09, "C6": -0.08, "C8": -0.07, "C10": -0.3, "C12": -0.1, "O14": -0.87}, "work_function_eV": {"clean": 5.75, "with_it": 4.97}, "d_band_centre_of_the_bonded_atoms_when_clean_eV": -2.13, "largest_move_of_a_slab_atom_Å": 0.18, "wavenumbers_cm-1": "1661i 140 152 171 256 331 344 365 390 420 463 474 479 525 536 582 668 794 832 844 883 899 916 938 957 1002 1046 1108 1164 1193 1228 1240 1269 1286 1330 1339 1374 2837 2990 3008 3042 3058", "structure_Å": "O1 0.00 0.00 2.10; C2 -1.23 -0.52 2.57; H3 -1.16 -0.48 3.68; C4 -1.45 -1.98 2.14; H5 -0.76 -2.66 2.66; C6 -2.86 -2.45 2.23; H7 -3.04 -3.45 2.64; C8 -3.97 -1.54 2.17; H9 -4.93 -1.84 2.60; C10 -3.74 -0.11 1.90; H11 -4.63 1.05 1.92; C12 -2.38 0.38 2.11; H13 -2.26 1.42 2.42; O14 -5.01 2.21 1.63; Ir(s) 0.28 0.11 0.12; Ir(s) -1.05 -2.26 0.07; Ir(s) -3.78 -2.33 0.16; Ir(s) -2.45 0.17 0.02; Ir(s) -5.16 0.06 -0.01; Ir(s) -3.80 2.57 0.02; Ir(s) -6.50 2.48 0.09"}}, "run_times": ["a search for a fragment's poses with the learned potential PET-MAD (109 atoms): 809 s on 16 vCPUs (AMD EPYC).", "a search for a step's saddles with the learned potential PET-MAD (110 atoms): 2,516 s on 16 vCPUs (AMD EPYC).", "rev-vdW-DF2 search for a saddle and its ends in our DFT code, with the learned potential PET-MAD choosing the steps, 2 runs (110 atoms): 716 to 1,396 s each on 16 vCPUs (AMD EPYC).", "rev-vdW-DF2 relaxation of a slab in our DFT code (96 atoms): 58 s on 16 vCPUs (AMD EPYC).", "rev-vdW-DF2 single point on a slab in our DFT code, with a search for lower electronic states, 3 runs (96 to 110 atoms): 30 to 555 s each on 16 vCPUs (AMD EPYC).", "r²SCAN+rVV10 single point on a slab in our DFT code, with a search for lower electronic states, 2 runs (96 to 110 atoms): 206 to 389 s each on 16 vCPUs (AMD EPYC).", "optB88-vdW single point on a slab in our DFT code, with a search for lower electronic states, 2 runs (96 to 110 atoms): 52 to 101 s each on 16 vCPUs (AMD EPYC).", "RPBE single point on a slab in our DFT code, with a search for lower electronic states, 2 runs (96 to 110 atoms): 39 to 77 s each on 16 vCPUs (AMD EPYC).", "searches for saddles and their ends with a learned potential, and not DFT (110 atoms): 24 s on one shared H100.", "rev-vdW-DF2 force constants of an adsorbate by finite differences in our DFT code, 3 runs (110 atoms): 759 to 932 s each on 16 vCPUs (AMD EPYC)."]}